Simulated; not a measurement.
{"formula": "Cs3Sb2I9", "space_group": "P6_3/mmc", "property": "lattice thermal conductivity", "of": {"temperature_K": 600}, "method": {"name": "the phonons' Boltzmann equation with three-phonon, four-phonon and isotope scattering, and wave-like tunnelling between branches, on forces from r²SCAN+rVV10", "program": "The DFT code, phono3py 4.13 and FourPhonon 1.3, with our own scripts for the force constants", "known_error": "In our tests near 300 K, some in PBEsol, crystals that were too anharmonic for this method or had imaginary modes came out at 0.3 to 4 times the measured value."}, "notes": ["The crystal is taken as perfectly ordered, and any mixing of its elements on one kind of site, as in a solid solution, would usually lower the conductivity, and greatly if their masses differ widely.", "An element's sites are numbered in the order in which the structure lists them.", "Wavevectors q are in the reciprocal axes of the conventional cell.", "The values leave out spin–orbit coupling.", "The remaining notes are on the crystal's structure and ground state.", "The gap of a halide in r²SCAN+rVV10 is typically 25 to 35% too narrow, by our tests.", "With spin–orbit coupling a gap in r²SCAN+rVV10 is usually too narrow, so it needn't be nearer the real one than the gap without."], "caution": "Some of these results are doubtful; see the notes after them.", "values": {"conductivity_W_per_m_K": null}, "structure": {"cell": {"a": 8.324, "c": 20.872}, "sites": [["Cs", "2b", 0, 0, 0.25], ["Cs", "4f", "1/3", "2/3", 0.0791], ["Sb", "4f", "1/3", "2/3", 0.6559], ["I", "6h", 0.493, 0.986, 0.25], ["I", "12k", 0.1646, 0.3292, 0.5813]], "relaxed_in": "r²SCAN+rVV10", "starting_structure": "a calculated one from the Materials Project"}, "ground_state": {"method": "r²SCAN+rVV10", "program": "dft", "energy_above_hull_meV_per_atom": 0, "magnetic_order": "none"}, "notes_on_the_results": {"notes": ["The conductivity isn't settled, since in displacements as large as thermal motion's at 600 K the cubic forces are 37.0% of the harmonic ones, and we trust force constants of the lattice at rest only up to 30%. The fitted force constants give no imaginary phonon.", "Its phonons' widths are on average 47.8% of their frequencies, counting none as over 100%, where we trust this perturbation theory only up to 8%. Without four-phonon scattering, whose calculated rates are unsure once they are so high, the mean width would be 22.1%. The solution itself came to 0.13 W/(m K), as a mean over directions. That and the figures below may be far off, and count as no values. In our tests, crystals that were too anharmonic mostly came out at 0.4 to 0.9 times their measured conductivities, but CuI at 4 times. The force constants were fitted to the forces in 46 randomly displaced supercells, with Born charges found by perturbation theory with r²SCAN.", "By direction, the solution came to 0.12 W/(m K) in the plane of a and b, and 0.14 along c.", "The heat capacity is 0.92 MJ/(m³ K). In displacements as large as classical thermal motion's, the cubic forces are 37% of the harmonic ones. The strongest bonds set that figure, which says little of a loosely held atom. Over all the modes, most of which carry little heat, the phonons' widths are on average 47.8% of their frequencies, and would be 22.1% without four-phonon scattering. Four-phonon collisions make 45% of the scattering of those that carry the heat.", "Half of the heat is carried by phonons below 40 cm⁻¹, and nine tenths below 163, in a spectrum that reaches 175 and whose widest gap runs from 115 to 131. Half is carried by free paths of over 0.41 nm, in modes that hold 5.1% of the heat capacity. Half is carried by phonons that are faster than 0.92 km/s, and half by those that live longer than 0.47 ps. These medians follow whichever modes still carry the heat, so more scattering can raise them.", "By frequency, in steps of 20 cm⁻¹ from zero, the shares of the heat are 33, 17, 6, 4, 6, 1, 5, 16 and 12%. By branch, counted from the lowest at each wavevector, the first 6 carry 5, 6, 9, 3, 8 and 3%, and the other 78 together 65%.", "These are the 8 modes with the largest shares of the heat on this mesh of 243 wavevectors, each with its number of equivalent wavevectors, its frequency, speed and lifetime, and their joint share: branch 5 at q = (1/9, 0, 0), ×6, 12 cm⁻¹, 2.2 km/s, 2.3 ps, 5.7%; branch 3 at q = (1/9, 0, 1/3), ×12, 10 cm⁻¹, 1.3 km/s, 2.0 ps, 3.1%; branch 2 at q = (1/9, 0, 0), ×6, 6 cm⁻¹, 1.2 km/s, 3.8 ps, 2.8%; branch 3 at q = (2/9, 0, 1/3), ×12, 12 cm⁻¹, 1.4 km/s, 1.1 ps, 1.7%; branch 2 at q = (1/9, 1/9, 0), ×6, 11 cm⁻¹, 1.3 km/s, 1.8 ps, 1.2%; branch 78 at q = (1/3, 2/9, 1/3), ×24, 146 cm⁻¹, 1.3 km/s, 0.60 ps, 1.2%; branch 78 at q = (1/3, 1/9, 1/3), ×24, 148 cm⁻¹, 1.2 km/s, 0.54 ps, 1.0%; branch 10 at q = (2/9, 0, 0), ×6, 22 cm⁻¹, 1.9 km/s, 0.71 ps, 0.9%. The modes nearest Γ also stand for the longer waves that the mesh misses, so their shares, and those of the lowest frequencies, depend on the mesh. The four-phonon rates are sampled at random, so the lifetime and share of a mode that is scattered mostly that way can be far off.", "It would be 22% higher without four-phonon scattering, the same with one isotope of each element, and the same by relaxation times, which treat every collision as resisting the flow. Tunnelling between modes gives 78% of it, or 0.10 W/(m K), which is left out of the shares of the heat above. In grains of 100 nm, whose walls scatter every phonon, it is 0.13 W/(m K), or 100% as much. That includes 0.10 W/(m K) of tunnelling, which was calculated again with the walls' scattering added to the modes' widths. Of the heat in those grains, tunnelling aside, half is carried below 40 cm⁻¹ and nine tenths below 163, and the lowest three branches carry 20%. With tunnelling, the conductivity within such a grain is 0.12 W/(m K) along a, 0.12 along b and 0.14 along c. Tunnelling isn't calculated again for the mean values without four-phonon scattering and with one isotope of each element, but is held at 0.10 W/(m K).", "By the fitted force constants, the lowest optical mode at Γ is 9 cm⁻¹, moving the atoms mostly perpendicular to c, with 100% of its kinetic energy on I (62% on I2 and 38% on I1); and the lowest mode of the waves that double the cell, at A, is 5 cm⁻¹, moving the atoms mostly perpendicular to c, with 70% of its kinetic energy on I (53% on I2 and 18% on I1) and 20% on Cs (16% on Cs2). Under 40 cm⁻¹ the fit can be off by tens of cm⁻¹, and can hide a weak instability. A mode can be low because its atoms are heavy, so these shares needn't show which atom is held most loosely.", "At 600 K its phonons are strongly damped. Heat then also shifts their frequencies, which is left out, and can change the value by a third or more.", "In its harmonic spectrum, by frozen waves, a mode at Γ or on the zone's boundary is too soft, beside the calculation's noise, to be sure of its frequency or that it's real.", "The remaining notes are on the crystal's structure and ground state.", "The ground state's band edges weren't searched for again with spin–orbit coupling, so its gap with that may be too wide."]}, "run_times": {"this_property": ["Drawing of randomly displaced supercells: 1 s on 4 vCPUs (AMD EPYC).", "r²SCAN+rVV10 single point, 50 runs: from 13 s (84 atoms, 2 k-points) to 2.6 min (140 atoms, 2 k-points) on 16 vCPUs, summing to 48 min.", "r²SCAN DFPT permittivity and Born charges with their ground state (28 atoms, 32 k-points, further k-points of its own for the field's response): 2.7 min on 16 vCPUs (Intel Xeon).", "phono3py and FourPhonon, phonon Boltzmann transport with three-phonon scattering and randomly sampled four-phonon processes, after a fit of force constants to given forces (28 atoms, 243 three-phonon q-points): 5.0 min on 16 vCPUs (AMD EPYC).", "Together these used 15 vCPU-hours."]}}